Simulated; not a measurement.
{"formula": "BaAl4O7", "space_group": "Pnma", "property": "surface energy and band edges", "of": {"face": "(0 1 0)", "terminations": ["BaO, with Al at 1.52 Å beneath it as cut", "Al, with 2 O at 0.22 Å beneath it as cut"]}, "method": {"name": "r²SCAN on a slab, with HSE06 for the band edges that are marked so", "program": "dft", "known_error": "In our tests on ten faces, ionisation energies were on average 0.4 eV off in HSE06 and 0.8 in r²SCAN, and up to 1.1 and 1.7 too low (MgO), and seven faces' affinities 0.3 and 0.4 eV off on average, and up to 0.9 and 1.2; the surface energy is untested."}, "notes": ["The band edges are the crystal's own, and leave out the face's states in the gap, which either side may hold.", "The slab's two sides differ, so its energy and stress are their means, and any pair of numbers is in the order of the terminations.", "The slab is bare and stoichiometric. A learned potential (PET-OMat) chose its cut and starting positions, from which r²SCAN relaxed it, with its middle held. A reconstruction may have been missed.", "The remaining notes are on the crystal's structure and ground state.", "The gap in r²SCAN is typically 20 to 30% too narrow, by our tests."], "caution": "Some of these results are doubtful; see the notes after them.", "values": {"mean_surface_energy_J_per_m2": 1.36, "ionisation_energy_eV": [6.05, 7.27], "electron_affinity_eV": [0.99, 2.21], "ionisation_energy_hse06_eV": [6.81, 8.05], "electron_affinity_hse06_eV": [0.78, 2.02], "filled_surface_states_above_valence_top_eV": 1.16, "empty_surface_states_below_conduction_bottom_eV": 0.15, "mean_tensile_surface_stress_averaged_over_directions_N_per_m": -0.6, "outer_atoms_move_out_from_slab_middle_A": [{"Ba": -0.36, "O": 0.03}, {"Al": -0.29}]}, "structure": {"cell": {"a": 10.263, "b": 12.891, "c": 4.898}, "sites": [["Ba", "4c", 0.1663, 0.25, 0.2266], ["Al", "8d", 0.0922, 0.6319, 0.2937], ["Al", "8d", 0.1569, 0.0016, 0.7997], ["O", "4c", 0.3384, 0.25, 0.7082], ["O", "8d", 0.0693, 0.1162, 0.8025], ["O", "8d", 0.1097, 0.6134, 0.6454], ["O", "8d", 0.1899, 0.5312, 0.1453]], "relaxed_in": "r²SCAN", "starting_structure": "a calculated one from the Materials Project", "slab": {"atoms": 96, "thickness_A": 25.8, "surface_cell": {"a": 4.9, "b": 10.26, "gamma": 90.0}}}, "ground_state": {"method": "r²SCAN", "program": "dft", "energy_above_hull_meV_per_atom": 40, "magnetic_order": "none"}, "notes_on_the_results": {"notes": ["The lowest of the face's empty states lies only 1.15 eV under the lower of the two vacuum levels. If it's on that side, it may reach well outside the face.", "The cut breaks 8.0 Ba–O (2.88 to 2.92 Å) and 4.0 Al–O (1.73 Å) bonds per nm², besides 8.0 Ba–O (3.39 to 3.45 Å) contacts, for the two new faces together.", "Another cut of this face, which the learned potential puts about as low or lower, wasn't calculated to the end or failed a check.", "The remaining notes are on the crystal's structure and ground state.", "The crystal's relaxation began in space group Pmc2_1 with 48 atoms in the primitive cell, and ended within 0.03 Å of the higher symmetry of space group Pnma.", "Another structure of this formula, one built by analogy with a form of SrAl₄O₇, in space group C2/c, lies 23 meV per atom below the crystal."]}, "run_times": {"this_property": ["The learned potential PET-OMat, first guess at the structure, which DFT may not use (48 atoms): 11 s on 4 vCPUs (Intel Xeon).", "The learned potential PET-OMat, screening and relaxations of candidate slabs, 4 runs: from 4.3 min (at most 128 atoms, 1 face) to 26 min (at most 200 atoms, 10 faces) on 16 vCPUs, summing to 53 min.", "r²SCAN relaxation in a fixed cell, 9 runs (cell with vacuum): from 73 s (48 atoms, 8 k-points, 6 steps) to 2.3 h (240 atoms, 4 k-points, 18 steps) on 16 vCPUs, summing to 3.8 h.", "r²SCAN single point, 11 runs: from 9 s (48 atoms, 30 k-points) to 14 min (240 atoms, 4 k-points, cell with vacuum) on 16 vCPUs, summing to 25 min.", "r²SCAN single point, 4 runs (48 atoms): from 26 s (20 k-points) to 32 s (24 k-points) on 4 vCPUs (AMD EPYC), summing to 1.9 min.", "r²SCAN single point with band energies, 4 runs (cell with vacuum): from 5.1 min (96 atoms, 10 k-points, bands at 18 k-points) to 19 min (240 atoms, 4 k-points, bands at 12 k-points) on 16 vCPUs (AMD EPYC), summing to 36 min.", "r²SCAN single point with band energies, 2 runs (48 atoms, bands at 1 k-point): 22 s (8 k-points) and 35 s (12 k-points) on 4 vCPUs (AMD EPYC).", "HSE06 single point with band energies (48 atoms, 8 k-points, bands at 1 k-point): 2.8 min on 32 vCPUs (Intel Xeon).", "HSE06 single point, 2 runs (48 atoms, cell with vacuum): 2.8 min (3 k-points) and 13 min (6 k-points) on 16 vCPUs.", "Together these used 97 vCPU-hours.", "These runs were for 5 cuts of its faces together."]}}